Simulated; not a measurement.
{"formula": "Ba2Sn", "space_group": "Pnma", "property": "point defect", "of": {"defect": "Y on Ba's site", "site": ["Ba", "4c", 0.1533, 0.25, 0.5795]}, "method": {"name": "HSE06 supercell at one k-point, with the atoms held where r²SCAN left them after a search in PBEsol, and corrected for its size", "program": "VASP 6.6.1, with our DFT code for the band gap and the permittivities, and pydefect 0.10.1 for the correction"}, "notes": ["Only the nearest neighbours are listed, so longer bonds may be left out.", "A shallow level's depth isn't the hybrid's own, since the model takes its mass and permittivity from the study in r²SCAN."], "caution": "Some of these results are doubtful; see the notes after them.", "values": {"host_band_gap_eV": 0.36, "stable_charges": [1, 0], "further_charges_may_be_stable": true, "transition_levels": [{"charges": "+1/0", "above_valence_band_eV": 0.36, "below_conduction_band_eV": 0.0, "kind": "shallow donor"}]}, "structure": {"cell": {"a": 8.816, "b": 5.672, "c": 10.656}, "sites": [["Ba", "4c", 0.0202, 0.25, 0.178], ["Ba", "4c", 0.1533, 0.25, 0.5795], ["Sn", "4c", 0.2491, 0.25, 0.8975]], "relaxed_in": "r²SCAN", "starting_structure": "a calculated one from the Materials Project"}, "ground_state": {"method": "r²SCAN", "program": "our DFT code", "energy_above_hull_meV_per_atom": 0, "magnetic_order": "none"}, "notes_on_the_results": {"notes": ["Charges from +1 to −1 were calculated, in a supercell of 48 atoms whose images lie 13.8 Å apart. There, at one mean-value k-point, away from Γ, VASP relaxed eleven defect structures with PBEsol, and then, with r²SCAN, the best at each charge that the defect held. A relaxation stops, often at its first step in the second functional, once it is predicted to gain under 4 meV more in the first or 8 meV in the second, and that gain is counted. One that runs out of steps may have up to 50 meV left. The size correction (after Kumagai and Oba) uses a static permittivity of 23 to 30 by axis, from our DFT code's perturbation theory with r²SCAN. That functional gives this crystal a direct gap of only 0.25 eV, so the permittivity is a rough one, from a coarse k-mesh that avoids the points of high symmetry. Of two sites it is on the one that is lowest at a charge of +1, by 0.73 eV in PBEsol. Its other charges were started only there, and on another site its levels may differ.", "VASP then ran HSE06 on two of the defect's structures and on the perfect cell, with the atoms held. Those are the states that were stable in r²SCAN or might become so, and the hybrid hasn't tested any other charge. The valence-band top is the perfect cell's highest level, moved by r²SCAN's step from its k-point to the true top, and the gap of 0.4 eV is HSE06's by our DFT code. These values leave out spin–orbit coupling, which hardly changes the ground state's gap.", "As the Fermi level rises through the gap, the defect's charge goes from +1 to 0. (+1/0) is shallow: no deeper state of its electron was found, and a hydrogen-like model with a calculated band mass of 0.27 free-electron masses binds it by under 0.01 eV. No negative state was found to be stable in the gap.", "Counting from the valence-band top, the study from r²SCAN's energies, in the same gap, has (+1/0) shallow, under 0.01 eV from the conduction-band bottom by a hydrogen-like model.", "At a charge of +1, it has 4 Sn at 3.19 to 3.23 Å and 5 Ba at 4.03 to 4.26 Å, where Ba had 4 Sn at 3.49 to 3.57 Å and 5 Ba at 4.13 to 4.24 Å.", "In HSE06 some of the charge is in a band at a charge of 0, so that state is left out.", "At a charge of −1 the extra electrons spread widely from each of the search's usual starting structures that settled in PBEsol, whose conduction band lies too low. So four distorted starting structures were relaxed again at a k-point where that band lies 0.12 eV higher. None gave a settled structure with those electrons localised in the gap. A DX centre isn't ruled out.", "These further numbers aren't settled. A state at a charge of 0 isn't counted, since some of the charge is in a band. If it is counted, then by HSE06's own states, at +1 and 0, (+1/0) lies 0.24 eV inside the conduction band. The energy of so spread an electron depends on the cell. At its one k-point, the perfect crystal's lowest empty level lies 0.38 eV above the conduction-band bottom, and the electron gains up to 0.06 eV by exchange with itself.", "The remaining notes are on the crystal's structure and ground state.", "In r²SCAN, a gap as narrow as this crystal's is often half the real one, or less."], "on_the_method": {"known_error": "Twenty donors' levels were 0.13 eV from measured ones on average, but the eight deeper than 0.1 eV were 0.3 off and the worst 1.2."}}, "run_times": {"this_property": ["Our DFT code, r²SCAN single point, 2 runs (12 atoms): 11 s (24 k-points) and 22 s (90 k-points) on 4 vCPUs (AMD EPYC).", "Our DFT code, HSE06 single point with band energies, 2 runs (12 atoms, 45 k-points): 2.4 min (bands at 3 k-points) and 3.1 min (bands at 7 k-points) on 32 vCPUs (AMD EPYC).", "Our DFT code, r²SCAN single point with band energies (12 atoms, 54 k-points, bands at 4 k-points): 16 s on 4 vCPUs (AMD EPYC).", "Our DFT code, r²SCAN DFPT permittivity and Born charges with their ground state (12 atoms, 16 k-points): 3.3 min on 16 vCPUs (AMD EPYC).", "Our DFT code, r²SCAN DFPT Γ-point phonons with their ground state (12 atoms, 16 k-points): 5.2 min on 16 vCPUs (AMD EPYC).", "pydefect, finite-size charge corrections, 11 runs: 2 s each on 4 vCPUs (Intel Xeon), summing to 22 s.", "Its runs, timed or not, include those on the perfect crystal, and the semilocal search for the defect's structures."]}}